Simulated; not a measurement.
{"formula": "La8PdGa2", "space_group": "C2/m", "property": "relaxed structure and formation energy", "method": {"name": "r²SCAN", "program": "dft", "known_error": "On alloys and other crystals with few anions or none in our tests, it missed measured formation enthalpies by 0.05 eV per atom and volumes by 1.5% on average. Its competing phases and elements may have used any of our builds. Put on one zero, their energies agreed within 0.13 meV per atom in nine of ten, but about one magnetic run in fifty ended in another state."}, "notes": ["The hull is built from a list of measured and predicted phases of these elements, in the same method. Most of those were relaxed by a learned potential and then loosely by DFT, which in a few left the potential's cell as it was.", "In our tests the cohesive energies of 22 transition metals missed by 0.4 eV per atom on average, and a compound carries its elements' errors in proportion.", "The states at the Fermi level are averaged over about 0.1 eV.", "A label such as La1 counts that element's sites, in the structure's order.", "The formation energy is relative to double hcp La, fcc Pd (ferromagnetic in r²SCAN, unlike the real metal; the moments lower that metal by about 10 meV per Pd atom) and α-Ga.", "Our list of phases has no other structure of this formula, so none was compared."], "values": {"formation_energy_eV_per_atom": -0.408, "energy_above_hull_meV_per_atom": 29, "cohesive_energy_eV_per_atom": 4.16, "band_gap_eV": 0.0, "states_at_fermi_level_per_eV_per_atom": 0.76, "unenhanced_sommerfeld_coefficient_mJ_per_K2_per_mol_of_atoms": 1.78, "density_g_per_cm3": 6.68, "volume_Å3_per_atom": 30.67, "magnetic_order": "none", "dimensions_of_bonding": 3, "is_polar": false, "nearest_neighbours_Å": {"La–Pd": 3.04, "La–Ga": 3.16}, "neighbours": {"La1": "1 Pd at 3.20 Å, 2 Ga at 3.43 Å and 10 La at 3.49 to 3.95 Å", "La2": "1 Pd at 3.15 Å, 3 Ga (2 at 3.16 and 1 at 3.29 Å) and 7 La at 3.42 to 3.90 Å", "La3": "4 Ga (1 at 3.19, 2 at 3.35 and 1 at 3.83 Å) and 8 La at 3.42 to 3.86 Å", "La4": "2 Pd at 3.04 Å, 8 La at 3.20 to 3.95 Å and 1 Ga at 3.29 Å", "Pd": "8 La (4 at 3.04, 2 at 3.15 and 2 at 3.20 Å) [cube]", "Ga": "10 La at 3.16 to 3.83 Å"}, "lowest_mixture_of_other_formulas": [{"formula": "La3Ga", "space_group": "P2_1/c", "share_of_atoms": 0.636, "formation_energy_eV_per_atom": -0.38, "structure_is_from": "our own calculations"}, {"formula": "La7Pd3", "space_group": "P6_3mc", "share_of_atoms": 0.303, "formation_energy_eV_per_atom": -0.534, "structure_is_from": "the Materials Project"}, {"formula": "La5Ga3", "space_group": "P4/ncc", "share_of_atoms": 0.061, "formation_energy_eV_per_atom": -0.557, "structure_is_from": "the Materials Project"}], "energy_above_that_mixture_meV_per_atom": 29}, "structure": {"cell": {"a": 19.479, "b": 5.158, "c": 6.934, "beta": 104.39}, "sites": [["La", "4i", 0.091, 0, 0.4534], ["La", "4i", 0.1584, 0, 0.9691], ["La", "4i", 0.289, 0, 0.7047], ["La", "4i", 0.4803, 0, 0.2108], ["Pd", "2a", 0, 0, 0], ["Ga", "4i", 0.3182, 0, 0.2712]], "relaxed_in": "r²SCAN", "before_relaxation": {"source": "a calculated one from the Alexandria database", "space_group": "C2/m", "cell": {"a": 19.315, "b": 5.164, "c": 6.991, "beta": 104.2}, "sites": [["La", "4i", 0.092, 0, 0.4572], ["La", "4i", 0.1584, 0, 0.9714], ["La", "4i", 0.2908, 0, 0.6989], ["La", "4i", 0.4796, 0, 0.2155], ["Pd", "2a", 0, 0, 0], ["Ga", "4i", 0.317, 0, 0.2677]]}}, "notes_on_the_results": {"notes": ["DFT reaches this structure both by itself and after a learned potential has taken the relaxation's first steps. No distortion of lower symmetry was looked for, except any that an order of spins or orbitals brings, so the crystal may be unstable against one.", "No lower state came from starting with parallel or opposed spins."]}, "run_times": {"relaxation_and_ground_state": ["The learned potential PET-MAD, first guess at the structure, which DFT may not use (11 atoms): 13 s on 4 vCPUs (AMD EPYC).", "r²SCAN single point, 3 runs (11 atoms): from 17 s (120 k-points, light settings) to 62 s (36 k-points, spin-polarised) on 4 vCPUs (AMD EPYC), summing to 1.9 min.", "r²SCAN single point, 13 runs (11 atoms): from 14 s (280 k-points) to 32 s (120 k-points, spin-polarised, light settings) on 16 vCPUs (AMD EPYC), summing to 4.9 min.", "r²SCAN relaxation, 4 runs (11 atoms): from 17 s (48 k-points, 6 steps) to 68 s (144 k-points, spin-polarised, 9 steps) on 16 vCPUs (AMD EPYC), summing to 2.8 min.", "r²SCAN single point with band energies (11 atoms, 144 k-points, bands at 225 k-points): 25 s on 16 vCPUs (AMD EPYC).", "Together these used 2.3 vCPU-hours."]}}